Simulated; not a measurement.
{"formula": "LiPdF6", "space_group": "R-3", "property": "plasma frequency and Fermi velocity", "method": {"name": "r²SCAN", "program": "The DFT code and BoltzTraP2 26.3.1", "known_error": "In our tests on 28 metals, its plasma frequencies missed the measured ones by 13% in the median and were mostly too high, most of all in the magnets Fe and FeSn, at 1.7 and 2.6 times the measured."}, "notes": ["BoltzTraP2 interpolated the bands from 1074 irreducible k-points. The sums over the Fermi surface are at 300 K, without spin–orbit coupling. The plasma frequency is Drude's, unscreened. All electrons are taken to have one mean free path λ, which isn't calculated. Correlations that make electrons heavier are left out.", "These are the figures of the magnetic order that is given, and can change much with that order.", "The remaining notes are on the crystal's structure and ground state.", "Without a U, r²SCAN can turn an insulating oxide or halide with moments into a metal.", "r²SCAN can give a metal moments that are too large, or that the real one lacks, and can choose the wrong order."], "caution": "The crystal's structure or ground state is in some doubt; see the notes after the results.", "values": {"plasma_frequency_eV": 1.28, "rms_fermi_velocity_1e5_m_per_s": 1.06, "resistivity_times_mean_free_path_1e-16_ohm_m2": 33.8, "lowest_plasma_frequency_eV": 1.19, "highest_plasma_frequency_eV": 1.45, "resistivity_times_mean_free_path_along_best_axis_1e-16_ohm_m2": 27.3, "resistivity_times_mean_free_path_along_worst_axis_1e-16_ohm_m2": 38.4, "spin_polarisation_of_current_percent": -100}, "structure": {"cell": {"a": 4.908, "c": 13.351}, "sites": [["Li", "3a", 0, 0, 0], ["Pd", "3b", 0, 0, 0.5], ["F", "18f", 0.0139, 0.3611, 0.2479]], "relaxed_in": "r²SCAN", "starting_structure": "a calculated one, made by putting other elements into a structure from the Materials Project or the Crystallography Open Database and relaxing it with the learned potential PET-OMat"}, "ground_state": {"method": "r²SCAN", "program": "dft", "energy_above_hull_meV_per_atom": 0, "magnetic_order": "ferromagnetic"}, "notes_on_the_results": {"notes": ["The plasma frequency is 1.19 eV in the ab plane and 1.45 along c, with a root mean square of 1.28.", "The resistivity times λ is 38.4 × 10⁻¹⁶ Ω m² in the ab plane and 27.3 along c, with a harmonic mean of 33.8.", "The mean plasma frequency is 0.01 eV for the majority spin and 1.28 eV for the minority spin, which add in squares. In these sums the two spins have 0.00 and 0.65 states per eV and atom. With one relaxation time, the current's spin polarisation is 100%, in favour of the minority spin.", "The remaining notes are on the crystal's structure and ground state.", "The Pd ions lie on a symmetry axis and, by a rough count from the net moment, may have their d level partly filled. Uniform strains that split it led to no clearly lower state, but no run started from a Jahn–Teller distortion that alternates from ion to ion. So r²SCAN could have missed a gap that needs such a distortion, or an order of the orbitals or charges."]}, "run_times": {"this_property": ["r²SCAN single point with band energies, 6 runs (8 atoms, 1,024 k-points, spin-polarised): from 9 s (bands at 537 k-points) to 31 s (bands at 320 k-points) on 16 vCPUs, summing to 1.9 min.", "BoltzTraP2, band interpolation and Boltzmann transport, 3 runs (8 atoms, 5 bands): from 5 s (464 irreducible k-points) to 7 s (1,074 irreducible k-points) on 4 vCPUs (Intel Xeon), summing to 18 s.", "Together these used 31 vCPU-minutes."]}}